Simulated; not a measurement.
{"formula": "P2Se2O9", "space_group": "Cc", "property": "Pockels effect", "method": {"name": "r²SCAN perturbation theory for χ⁽²⁾, the Raman tensors, the Born charges and the vibrations at Γ, in a clamped cell at 0 K and at low optical frequency", "program": "The DFT code, with our own scripts for combining those by Veithen, Gonze and Ghosez's formula", "known_error": "In our tests on ten bulk crystals with gaps over 1.5 eV in r²SCAN, a main entry was typically 16% from the measured one and 0.6 to 1.3 times it, but three or four times off against films of AlN and GaN, and other entries were rougher."}, "notes": ["r is in Voigt's notation, with x along a, y along b and z normal to both. Symmetry gives the entries that aren't listed, and all change sign in the inverted crystal.", "Each largest value is over all polarisations of the light and directions of the field. The field's sense, which isn't given, is the one that makes r positive, and its parts' signs follow that.", "A field E changes the refractive index n by −n³rE/2.", "The electrons' and the ions' parts are given for the six largest entries only.", "The remaining notes are on the crystal's structure and ground state.", "The gap in r²SCAN is typically 20 to 30% too narrow, by our tests."], "structure": {"cell": {"a": 5.175, "b": 13.237, "c": 9.312, "beta": 103.19}, "sites": [["P", "4a", 0, 0.0973, 0], ["P", "4a", 0.066, 0.1876, 0.5842], ["Se", "4a", 0.0278, 0.4627, 0.0449], ["Se", "4a", 0.2495, 0.1985, 0.2936], ["O", "4a", 0.01, 0.204, 0.9454], ["O", "4a", 0.0151, 0.1863, 0.4085], ["O", "4a", 0.0384, 0.2922, 0.6418], ["O", "4a", 0.0669, 0.0952, 0.1736], ["O", "4a", 0.1979, 0.027, 0.947], ["O", "4a", 0.2181, 0.4466, 0.4419], ["O", "4a", 0.3513, 0.1473, 0.6399], ["O", "4a", 0.3644, 0.3861, 0.1244], ["O", "4a", 0.4888, 0.1071, 0.3776]], "relaxed_in": "r²SCAN", "starting_structure": "a guess, made by putting other elements into another crystal's structure, and relaxing or resizing it with learned potentials"}, "values": {"largest_r_pm_per_V": 14.1, "largest_n3r_pm_per_V": 111, "largest_n3r_over_the_permittivity_along_the_field_pm_per_V": 3.35, "of_the_largest_r": {"light_polarised": "at θ = 49° from z and φ = 0° from x", "field": "at θ = 81° from z and φ = 180° from x", "electrons_part_pm_per_V": 0.36, "ions_part_pm_per_V": 13.8, "clamped_permittivity_along_the_field": 56.8, "vibrations_that_give_most": [{"frequency_cm-1": 107, "part_pm_per_V": 6.22, "kinetic_energy": "63% on Se and 33% on O"}, {"frequency_cm-1": 62, "part_pm_per_V": 3.44, "kinetic_energy": "50% on O, 37% on Se and 13% on P"}, {"frequency_cm-1": 77, "part_pm_per_V": 2.78, "kinetic_energy": "58% on Se and 40% on O"}]}, "of_the_largest_n3r_over_the_permittivity": {"light_polarised": "at θ = 46° from z and φ = 180° from x", "field": "at θ = 12° from z and φ = 0° from x", "refractive_index": 2.013, "r_pm_per_V": 6.87, "electrons_part_pm_per_V": 0.94, "ions_part_pm_per_V": 5.93, "clamped_permittivity_along_the_field": 16.7, "vibrations_that_give_most": [{"frequency_cm-1": 77, "part_pm_per_V": 1.96, "kinetic_energy": "58% on Se and 40% on O"}, {"frequency_cm-1": 244, "part_pm_per_V": 1.29, "kinetic_energy": "59% on O and 33% on Se"}]}, "r_pm_per_V": {"r51": -8.77, "r11": -6.29, "r33": 4.77, "r31": -3.95, "r13": 3.75, "r62": -3.15, "r23": -2.18, "r21": -2.11, "r53": -2.0, "r42": -0.87}, "electrons_parts_pm_per_V": {"r51": 0.21, "r11": -0.59, "r33": 1.37, "r31": -0.42, "r13": 0.19, "r62": -0.65}, "ions_parts_pm_per_V": {"r51": -8.99, "r11": -5.7, "r33": 3.4, "r31": -3.53, "r13": 3.56, "r62": -2.51}, "refractive_indices_for_light_polarised": {"at θ = 7° from z and φ = 0° from x": 1.916, "along b": 1.982, "at θ = 83° from z and φ = 180° from x": 2.076}}, "ground_state": {"method": "r²SCAN", "program": "dft", "energy_above_hull_meV_per_atom": 36, "magnetic_order": "none"}, "notes_on_the_results": {"notes": ["The electrons' response keeps r²SCAN's own gap, which is about 3.4 eV on its k-mesh, though a mesh can miss the band edges. The cell is clamped, as above its acoustic resonances, so the part that a piezoelectric strain adds is left out.", "The product n³r is largest for about the same light and field as r."]}, "run_times": {"this_property": ["r²SCAN DFPT Raman tensors and χ⁽²⁾ with their ground state (26 atoms, 18 k-points, 48-point k-mesh for the density and further k-points of its own for the field's response): 1.8 min on 16 vCPUs (Intel Xeon).", "r²SCAN DFPT Γ-point phonons, permittivity and Born charges with their ground state (26 atoms, 45 k-points, further k-points of its own for the field's response): 67 s on 16 vCPUs (AMD EPYC).", "Together these used 47 vCPU-minutes."]}}